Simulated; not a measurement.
{"formula": "TaV2Mo", "space_group": "P4/mmm", "property": "orbital make-up of the electronic states", "method": {"name": "r²SCAN, with Löwdin's projections of the states", "program": "our DFT code", "known_error": "In our tests on 61 crystals, our DFT code and VASP agreed within 0.05 eV on a centre and 1 point on a share nine times in ten, but another choice of orbitals often changes a share by 10 to 60% of itself, and typically moves a centre by 0.1 eV, or by 0.3 for an early metal's d and 0.7 for a metal's p."}, "notes": ["Our DFT code projects the states on free atoms' orbitals, made orthogonal by Löwdin's method, and our own script averages over energy, so counts and shares are approximate.", "A shell's centre is the mean energy of the middle 80% of its filled states, over all its element's atoms, and its marks are the means around their 10% and 90% points. Its count includes its share of the bonds, so a formally empty shell has one too.", "Energies are from the Fermi level, and states are counted down to −17 eV. A shell may have gaps between its marks, so its centre is a mean and needn't be a level. Weight in a distant band can pull a mark far out, and the centre too.", "Densities of states are of both spins, and are converged to about 5%, except beside narrow peaks and in dips. Those at the Fermi level are averaged over about 0.1 eV, so beside a steep edge they take in its tail.", "The rest of the states lies in shells that aren't named, such as most elements' outer s, or in no orbital, as between the atoms. Most metals' empty p shells aren't projected on, so their neighbours' counts and shares take in part of that weight.", "These states are calculated without spin–orbit coupling, which would split Ta 5d."], "caution": "The crystal's structure or ground state is in some doubt; see the notes after the results.", "structure": {"cell": {"a": 3.094, "c": 6.271}, "sites": [["Ta", "1a", 0, 0, 0], ["V", "2h", 0.5, 0.5, 0.2629], ["Mo", "1b", 0, 0, 0.5]], "relaxed_in": "r²SCAN", "starting_structure": "a calculated one from the Alexandria database"}, "values": {"filled_shells": {"Ta 5d": {"electrons_per_atom": 4.1, "centre_eV": -1.89, "lower_mark_eV": -3.7, "upper_mark_eV": -0.4}, "V 3d": {"electrons_per_atom": 3.9, "centre_eV": -1.45, "lower_mark_eV": -3.3, "upper_mark_eV": -0.3}, "Mo 4d": {"electrons_per_atom": 5.4, "centre_eV": -2.09, "lower_mark_eV": -3.7, "upper_mark_eV": -0.5}}, "states_at_the_fermi_level_per_eV_per_atom": 1.17, "mean_states_per_eV_per_atom_in_ranges_from_the_fermi_level": {"−1.5 to 0 eV": 1.41, "−0.3 to 0 eV": 1.47, "0 to 0.3 eV": 0.95, "0 to 1.5 eV": 0.61}, "shares_at_the_fermi_level_percent": {"V 3d": 52, "Ta 5d": 18, "Mo 4d": 15, "the rest": 15}, "states_at_the_fermi_level_per_eV_per_atom_of_its_element": {"Ta 5d": 0.86, "V 3d": 1.22, "Mo 4d": 0.71}}, "ground_state": {"method": "r²SCAN", "program": "our DFT code", "energy_above_hull_meV_per_atom": 110, "magnetic_order": "antiferromagnetic", "kind_of_order_is_decided_in_this_method": false}, "notes_on_the_results": {"notes": ["Within 1.5 eV of the Fermi level the density of states, per eV and atom and averaged over about 0.1 eV, is highest (1.91) at −0.35 eV. It stays above half of that from −2.03 to +0.13 eV, which reaches beyond those 1.5 eV. Within 1.5 eV of the Fermi level it is lowest (0.45) at +0.95 eV.", "The remaining notes are on the crystal's structure and ground state.", "The magnetic order is undecided, since the lowest states are too close to rank with confidence. DFT often gives a metal weak moments that the real one lacks, so this one's may not be real."]}, "run_times": {"this_property": ["Our DFT code, r²SCAN single point with density of states (8 atoms, 9×9×9 k-mesh, 16×16×16 k-mesh for the density of states, spin-polarised): 40 s on 16 vCPUs (Intel Xeon)."]}}